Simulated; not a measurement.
{"formula": "SrSi6", "space_group": "Cmcm", "property": "phonon spectrum", "method": {"name": "harmonic phonons by finite displacements in r²SCAN", "program": "The DFT code for the forces and phonopy 4.13 for the interpolation, with our own scripts for the force constants and sums", "known_error": "In our tests on crystals that r²SCAN makes metals without moments, the entropy at 298 K was typically 2% from the measured one and at worst 13% too low (13 crystals), the highest optical frequency at Γ, without any longitudinal shift, typically 4% and at worst 14% (14), and the zone's boundary wasn't tested."}, "notes": ["The force constants are from frozen waves at 14 distinct wavevectors, on a superlattice that is at least 17 Å across.", "The electrons are smeared by 0.15 eV, which weakens any anomaly that comes from the Fermi surface.", "The sums over the modes are given whether or not the crystal survives to each temperature, and leave out anharmonicity, thermal expansion and the electrons' part.", "The k-points can move a metal's low modes far: in our tests a denser mesh raised one by half in one metal, and made a large imaginary one real in another.", "An instability that the Fermi surface causes between the calculated wavevectors could be missed, as could a weak one to a uniform strain.", "The Debye temperature is that of a Debye spectrum with the same mean frequency, and can lie far from the usual one, which rests on the sound waves.", "The dispersion's lines are in the reciprocal axes of the conventional cell, and run from Γ up to the wave that doubles the primitive cell. A point with * is interpolated, which is least sure for the lowest branches, and can make a real mode imaginary.", "Wavevectors q are in the reciprocal axes of the conventional cell. After ≡ comes the shortest equivalent one."], "values": {"has_imaginary_modes": false, "highest_frequency_cm-1": 436, "optical_frequencies_at_gamma_cm-1": [74, 85, 90, 99, 110, 116, 117, 125, 144, 145, 167, 170, 170, 177, 177, 193, 196, 198, 257, 277, 298, 337, 339, 353, 355, 363, 364, 368, 370, 373, 389, 389, 390, 399, 402, 414, 425, 431, 433], "frequencies_at_zone_boundary_cm-1": {"q = (0, 0, 1/2)": [51, 51, 56, 56, 81, 81, 105, 105, 109, 109, 134, 134, 155, 155, 174, 174, 176, 176, 183, 183, 234, 234, 290, 290, 341, 341, 358, 358, 361, 361, 367, 367, 382, 382, 393, 393, 394, 394, 419, 419, 432, 432], "q = (1/2, 1/2, 0)": [60, 77, 78, 96, 103, 104, 105, 112, 129, 152, 154, 155, 166, 173, 177, 187, 192, 203, 257, 267, 282, 288, 300, 302, 313, 322, 324, 331, 345, 345, 348, 350, 358, 362, 364, 372, 385, 389, 413, 420, 422, 425], "q = (1, 0, 0) ≡ (0, 1, 0)": [61, 72, 87, 104, 110, 113, 123, 127, 129, 144, 154, 160, 162, 165, 168, 174, 180, 184, 209, 223, 239, 246, 249, 266, 287, 324, 324, 337, 354, 355, 359, 363, 383, 389, 391, 396, 398, 399, 427, 429, 430, 436], "q = (1, 0, 1/2) ≡ (0, 1, 1/2)": [67, 67, 93, 93, 112, 112, 119, 119, 135, 135, 162, 162, 169, 169, 172, 172, 173, 173, 222, 222, 240, 240, 253, 253, 304, 304, 339, 339, 355, 355, 370, 370, 375, 375, 398, 398, 399, 399, 428, 428, 435, 435], "q = (1/2, 1/2, 1/2)": [77, 77, 93, 93, 104, 104, 114, 114, 122, 122, 159, 159, 166, 166, 180, 180, 199, 199, 267, 267, 289, 289, 296, 296, 319, 319, 331, 331, 341, 341, 353, 353, 362, 362, 367, 367, 385, 385, 417, 417, 424, 424]}, "dispersion_cm-1": {"(ζ, 0, 0)": {"ζ = 0": [0, 0, 0, 74, 85, 90, 99, 110, 116, 117, 125, 144, 145, 167, 170, 170, 177, 177, 193, 196, 198, 257, 277, 298, 337, 339, 353, 355, 363, 364, 368, 370, 373, 389, 389, 390, 399, 402, 414, 425, 431, 433], "ζ = 1/2": [61, 76, 82, 103, 103, 104, 106, 128, 133, 148, 148, 153, 163, 168, 179, 195, 199, 212, 230, 274, 280, 285, 290, 306, 316, 320, 329, 335, 338, 342, 351, 354, 358, 361, 370, 372, 387, 388, 415, 419, 421, 425], "ζ = 1": [61, 72, 87, 104, 110, 113, 123, 127, 129, 144, 154, 160, 162, 165, 168, 174, 180, 184, 209, 223, 239, 246, 249, 266, 287, 324, 324, 337, 354, 355, 359, 363, 383, 389, 391, 396, 398, 399, 427, 429, 430, 436]}, "(0, ζ, 0)": {"ζ = 0": [0, 0, 0, 74, 85, 90, 99, 110, 116, 117, 125, 144, 145, 167, 170, 170, 177, 177, 193, 196, 198, 257, 277, 298, 337, 339, 353, 355, 363, 364, 368, 370, 373, 389, 389, 390, 399, 402, 414, 425, 431, 433], "ζ = 1/2": [53, 60, 73, 96, 99, 105, 110, 116, 127, 138, 143, 145, 152, 168, 170, 171, 172, 175, 184, 211, 215, 253, 264, 285, 316, 332, 337, 340, 355, 360, 365, 365, 385, 387, 387, 394, 394, 397, 422, 428, 430, 434], "ζ = 1": [61, 72, 87, 104, 110, 113, 123, 127, 129, 144, 154, 160, 162, 165, 168, 174, 180, 184, 209, 223, 239, 246, 249, 266, 287, 324, 324, 337, 354, 355, 359, 363, 383, 389, 391, 396, 398, 399, 427, 429, 430, 436]}, "(0, 0, ζ)": {"ζ = 0": [0, 0, 0, 74, 85, 90, 99, 110, 116, 117, 125, 144, 145, 167, 170, 170, 177, 177, 193, 196, 198, 257, 277, 298, 337, 339, 353, 355, 363, 364, 368, 370, 373, 389, 389, 390, 399, 402, 414, 425, 431, 433], "ζ = 1/4*": [27, 31, 44, 70, 71, 100, 100, 103, 112, 115, 128, 141, 149, 163, 172, 173, 176, 177, 184, 190, 215, 249, 282, 296, 338, 341, 354, 356, 361, 365, 369, 370, 373, 387, 390, 391, 396, 400, 416, 423, 432, 433], "ζ = 1/2": [51, 51, 56, 56, 81, 81, 105, 105, 109, 109, 134, 134, 155, 155, 174, 174, 176, 176, 183, 183, 234, 234, 290, 290, 341, 341, 358, 358, 361, 361, 367, 367, 382, 382, 393, 393, 394, 394, 419, 419, 432, 432]}}, "density_of_states": {"bin_width_cm-1": 25, "percent_of_modes": [0, 0, 3, 8, 8, 6, 10, 8, 2, 2, 4, 4, 4, 8, 12, 10, 5, 5]}, "mean_frequency_cm-1": 254, "mean_frequency_by_element_cm-1": {"Sr": 100, "Si": 279}, "debye_temperature_of_the_mean_frequency_K": 486, "widest_gap_cm-1": 11, "branch_groups": [{"branches": 38, "range_cm-1": [0, 402], "kinetic_energy_percent": {"Si": 84, "Sr": 16}}, {"branches": 4, "range_cm-1": [413, 436], "kinetic_energy_percent": {"Si": 100}}], "zero_point_energy_meV_per_atom": 47.2, "vibrational_free_energy_meV_per_atom": {"50 K": 47, "100 K": 45, "200 K": 32, "298 K": 11, "600 K": -96, "1000 K": -295}, "vibrational_entropy_J_per_K_mol_atoms": {"50 K": 1.8, "100 K": 6.8, "200 K": 17.1, "298 K": 25.1, "600 K": 41.3, "1000 K": 53.7}, "isochoric_heat_capacity_J_per_K_mol_atoms": {"50 K": 4.2, "100 K": 10.7, "200 K": 18.6, "298 K": 21.6, "600 K": 24.0, "1000 K": 24.6}, "isochoric_specific_heat_at_298_K_J_per_g_K": 0.591, "mean_on_site_force_constant_N_per_m": {"Sr": 59, "Si": 148}, "rms_displacement_along_one_axis_at_298_K_Å": {"Sr": 0.103, "Si": 0.086}, "rms_displacement_along_one_axis_at_0_K_Å": {"Sr": 0.046, "Si": 0.052}, "rms_displacement_by_axis_at_298_K_Å": {"Sr": {"a": 0.118, "b": 0.093, "c": 0.095}, "Si": {"a": 0.083, "b": 0.083, "c": 0.091}}}, "structure": {"cell": {"a": 4.471, "b": 10.272, "c": 11.758}, "sites": [["Sr", "4c", 0, 0.227, 0.25], ["Si", "8f", 0, 0.0581, 0.6479], ["Si", "8f", 0, 0.2533, 0.5383], ["Si", "8f", 0, 0.4774, 0.5998]], "relaxed_in": "r²SCAN", "starting_structure": "a calculated one from the Materials Project"}, "ground_state": {"method": "r²SCAN", "program": "dft", "energy_above_hull_meV_per_atom": 105, "magnetic_order": "none"}, "notes_on_the_results": {"notes": ["The zone's boundary is listed only where a wave doubles the cell. The softest mode there has 60% of its kinetic energy on Si and 40% on Sr, and moves the atoms mostly along b."]}, "run_times": {"this_property": ["r²SCAN single point, 131 runs: from 28 s (14 atoms, 512 k-points) to 6.7 min (56 atoms, 128 k-points) on 16 vCPUs, summing to 5.5 h.", "phonopy, phonon spectrum and thermal properties from given force constants (14 atoms): 2 s on 4 vCPUs (AMD EPYC).", "phonopy, phonon density of states from given force constants (14 atoms): 2 s on 4 vCPUs (AMD EPYC).", "phonopy, phonon dispersion from given force constants (14 atoms): 2 s on 4 vCPUs (AMD EPYC).", "Together these used 88 vCPU-hours."]}}